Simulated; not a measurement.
{"formula": "NbCo2", "space_group": "Fd-3m", "property": "a structure, formation energy and energy above competing phases from up to four learned potentials", "method": {"name": "a look by learned potentials, starting from the crystal as relaxed in r²SCAN", "program": "UPET 0.3.1; MACE 0.3.16; ASE 3.30", "run_in": "the learned potential PET-OMATPES", "as_run": ["Learned potentials relaxed the crystal again, with its symmetry kept, so the structure and all values here come from their relaxations and not from DFT's. They give no moments and no gap. This is PET-OMATPES's structure."], "in_general": "Up to four learned potentials, and not DFT, relax the crystal, its elements and its likeliest competing phases: PET-MAD 1.6 and PET-OMATPES, which learned r²SCAN, and PET-OMat and MACE-MPA-0, which learned PBE. The first that suits it gives the values. None has dispersion or tells magnetic orders apart. For nine in ten dense, nonmagnetic crystals, volume was within 1% of r²SCAN's, and energy above competing phases within 25 meV per atom. ASE relaxes each structure, and our own scripts compare their energies. A gas is taken as a solid, with a fixed correction to r²SCAN's gas in the potentials that learned that functional.", "caveats": ["In our tests against r²SCAN, PET-OMATPES's formation energies were typically 0.1 eV too low for each Co (with a scatter of 0.1)."]}, "notes": ["potential | learned from | space group | volume (Å³ per atom) | formation energy (eV per atom) | height above the lowest mixture (meV per atom) | height above the formula's lowest other listed structure (meV per atom)", "In our tests against r²SCAN, PET-OMATPES's formation energies were typically 0.1 eV too low for each Co (with a scatter of 0.1).", "Fixed settings of the potentials' relaxations of a crystal and its competing phases, unless a run says otherwise: BFGS moves the atoms and the cell together, in steps of up to 0.15 Å, until the forces are under 0.003 eV/Å or ten energies in a row lie within 0.04 meV per atom. It stops after 300 steps, or fewer in a cell of over 20 atoms, and has then settled only if its energy moved by under 2 meV per atom in the last fifth of those steps."], "values": {"volume_in_a_learned_potential_at_its_own_relaxed_structure_in_Å³_per_atom": 13.09, "formation_energy_in_a_learned_potential_at_its_own_relaxed_structures_in_eV_per_atom": -0.058, "energy_above_competing_phases_in_a_learned_potential_at_its_own_relaxed_structures_in_meV_per_atom": 16}, "structure": {"origin_choice": 2, "cell": {"a": 6.778}, "sites": [["Nb", "8a", 0.125, 0.125, 0.125], ["Co", "16d", 0.5, 0.5, 0.5]], "relaxed_in": "r²SCAN", "starting_structure": "a measured one from the Crystallography Open Database"}, "notes_on_the_results": {"notes": ["Learned potentials relaxed the crystal again, with its symmetry kept, so the structure and all values here come from their relaxations and not from DFT's. They give no moments and no gap. This is PET-OMATPES's structure.", "Relaxed NbCo₂: space group Fd-3m, 6 atoms in the primitive cell, 13.09 Å³ per atom, 8.91 g/cm³", "{\"group\": \"Fd-3m\", \"origin\": 2, \"cell\": {\"a\": 6.798}, \"sites\": [[\"Nb\", \"8a\", 0.125, 0.125, 0.125], [\"Co\", \"16d\", 0.5, 0.5, 0.5]]}", "Neighbours: Nb has 12 Co at 2.82 Å and 4 Nb at 2.94 Å. Co has 6 Co at 2.40 Å and 6 Nb at 2.82 Å [icosahedron].", "PET-OMATPES | r²SCAN | Fd-3m | 13.09 | −0.058 | 15 | 16", "PET-OMat | PBE | Fd-3m | 12.65 | −0.153 | −30 | −2", "MACE-MPA-0 | PBE | Fd-3m | 12.76 | −0.155 | −26 | 4", "Each potential's energies are on its own scale. It relaxed the elements too, and the listed phases that were likeliest to compete: 7 compounds of other formulas and 2 other structures of this formula. In PET-OMATPES the energy above these competing phases is 16 meV per atom, which is the height above the lowest other listed structure.", "PET-MAD is left out, since it learned from calculations without spin. Given the above, the following numbers count as no result, and can be far off. PET-MAD gave a volume of 12.36 Å³ per atom, a formation energy of −0.333 eV per atom, a height of −41 meV per atom above the lowest mixture and a height of −2 meV per atom above the formula's lowest other listed structure.", "In PET-OMATPES, the lowest mixture is 67% NbCo (from the Materials Project, space group Pm-3m) and 33% elemental Co (space group P6_3/mmc), by atoms. In PET-OMat, it is 72% Nb₆Co₇ (from the Materials Project, space group R-3m) and 28% elemental Co (space group P6_3/mmc), by atoms. In MACE-MPA-0 and PET-MAD, it is 61% NbCo₃ (from the Materials Project, space group P6_3mc) and 39% Nb₆Co₇ (from the Materials Project, space group R-3m), by atoms. In each potential, the formula's lowest other listed structure is NbCo₂ (from the Materials Project, space group P6_3/mmc).", "Relaxing the crystal took 4 steps in PET-OMATPES (from PET-OMat's result), 3 steps in PET-OMat and 3 steps in MACE-MPA-0."]}, "run_times": {"this_calculation": ["The learned potentials MACE-MPA-0, PET-MAD, PET-OMat and PET-OMATPES, relaxation in each, 14 runs: from 15 s (2 atoms) to 39 s (24 atoms) on 4 vCPUs (AMD EPYC), summing to 6.1 min."]}}